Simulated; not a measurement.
{"formula": "NaPtUS3", "space_group": "Cmcm", "property": "refractive index and optical absorption", "method": {"name": "r²SCAN by independent particles, moved to HSE06's gap, without excitons, local fields, phonons or spin–orbit coupling", "program": "dft", "known_error": "We have no test on magnets, and in our tests on 54 other crystals with direct gaps over 1.2 eV, it missed the refractive index measured below the gap by 3% on average."}, "notes": ["Spin–orbit coupling, which is left out, splits a partly filled f shell, and may change the gap and this spectrum markedly.", "The onsets share the error of HSE06's gap. We have no test on such magnets, and in our tests on four magnetic dioxides of actinides HSE06 missed the measured gap by 0.3 eV on average.", "The remaining notes are on the crystal's structure and ground state.", "A partly filled 5f shell has several states in r²SCAN, and a calculation can end in one that is up to 0.1 eV per atom above the lowest, with another gap and another ranking of the magnetic orders.", "The ground state's moments on uranium are the spins alone, without the orbital moments that spin–orbit coupling brings. The real moments on uranium, and their order, may be quite different, or they may vanish.", "r²SCAN puts the filled 5f levels of uranium too high and the empty ones too low, so the real gap may be much wider than r²SCAN's.", "The ground state's two gaps alone don't show whether spin–orbit coupling has inverted the bands.", "With spin–orbit coupling a gap in r²SCAN is usually too narrow, unless the bands are inverted, so it needn't be nearer the real one than the gap without.", "r²SCAN can choose the wrong magnetic order, or give one to a crystal that really has none."], "caution": "Some of these results are doubtful; see the notes after them.", "values": {"refractive_index_at_long_wavelengths": 3.2, "electronic_permittivity": 10.2, "refractive_index_at_589_nm": 2.76, "refractive_index_at_589_nm_by_polarisation": {"along a": 2.82, "along b": 2.71, "along c": 2.81}, "birefringence_at_long_wavelengths": 0.903, "birefringence_at_589_nm": 0.092, "abbe_number": null, "onset_of_direct_absorption_at_1_per_μm_eV": 1.26, "onset_above_band_gap_eV": 0.14, "onset_of_direct_absorption_at_10_per_μm_eV": 1.37, "direct_absorption_at_589_nm_per_μm": 20, "efficiency_of_an_ideal_solar_cell_0.5_μm_thick_by_direct_absorption_percent": 28.2}, "structure": {"cell": {"a": 3.989, "b": 12.796, "c": 10.216}, "sites": [["Na", "4c", 0, 0.2608, 0.25], ["Pt", "4c", 0, 0.5678, 0.25], ["U", "4a", 0, 0, 0], ["S", "4c", 0, 0.9404, 0.25], ["S", "8f", 0, 0.3638, 0.5403]], "relaxed_in": "r²SCAN", "starting_structure": "a calculated one from the Alexandria database"}, "ground_state": {"method": "r²SCAN", "program": "dft", "energy_above_hull_meV_per_atom": 120, "magnetic_order": "antiferromagnetic"}, "notes_on_the_results": {"notes": ["Every transition is moved up by 0.62 eV, which makes the least direct gap 1.25 eV, as in HSE06. The band gap in HSE06 is 1.12 eV, and without phonons nothing is absorbed between the two.", "The transition across r²SCAN's least direct gap is weak: its Kane energy 2|p|²/m is 0.03 eV, as a mean over polarisations (0.06 along a, 0.00 along b and 0.04 along c). That is summed over the 2 transitions within about 0.03 eV of the lowest. No transition at that point up to 3.0 eV higher has a mean Kane energy of 1 eV.", "The polarisations' onsets lie close together: their spread, from where one reaches 1 per μm to where all do, is 0.04 eV.", "Up to 8 eV, the mean ε₂, smoothed by 0.1 eV, has peaks of 9.4 at 1.8 eV, 7.2 at 3.1 eV and 7.5 at 6.0 eV.", "Light of 589 nm lies above the direct gap, so the index there is the real part of a complex one, which we haven't tested and which can change fast with the wavelength. The mean index doesn't rise from 656 nm to 486, where it is 2.99 and 2.66, so it has no Abbe number.", "Sunlight (AM1.5G) offers 43.7 mA/cm² above the band gap of 1.12 eV, of which a film 500 nm thick on a mirror, with no reflection at its front, absorbs 37.1 by direct transitions. With only the radiative loss of a perfect absorber with that gap, a film's efficiency would be 28.2%.", "In a magnet one shift for all transitions is crude, and those within an ion's own shell, which colour many such crystals, are missing. Its magnetic order, with its orbitals, has less symmetry than the given structure, and so adds to any difference between polarisations. Domains, or warmth, would average that part out. With uranium, spin–orbit coupling could lower the edge by anything from almost nothing to about 1.2 eV, and no value from this spectrum is corrected for that. If p, d or f levels of Pt and uranium form a band edge, spin–orbit coupling mixes them, which can brighten a weak or forbidden transition, though not one that parity forbids. r²SCAN misplaces the f levels of uranium, so the transitions from or to them are unreliable.", "The order of its spins splits polarisations that the given structure makes alike, so the spread of the onsets is unsure, and the birefringence may owe something to that order."]}, "run_times": {"this_property": ["HSE06 single point with band energies, 2 runs (24 atoms, 12 k-points, bands at 11 k-points, spin-polarised): 33 to 73 min each on 16 vCPUs (Intel Xeon).", "PBEsol+U single point, 2 runs (24 atoms, 6 k-points, spin-polarised): 5.2 to 11 min each on 4 vCPUs (Intel Xeon).", "PBEsol+U search for the lowest filling of the orbitals (24 atoms, 6 k-points, spin-polarised, light settings): 17 min on 4 vCPUs (Intel Xeon).", "r²SCAN single point with independent-particle optics, 2 runs (24 atoms, 240 k-points, spin-polarised): 13 min (1 k-point for the optics, 103 empty bands) and 64 min (166 empty bands, k·p interpolation between the k-points) on 32 vCPUs (Intel Xeon).", "Together these used 72 vCPU-hours."]}}